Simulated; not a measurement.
{"formula": "Sr2EuTe3", "space_group": "P-3m1", "property": "magnetic ground state among collinear orders", "method": {"name": "r²SCAN+rVV10", "program": "dft", "known_error": "On compounds whose moments are Eu's in our tests, it told rightly whether a magnet has a net moment or is an antiferromagnet in 40 of 65, gave a net moment to 25 of the 51 antiferromagnets, and gave moments to all 6 that have no magnetic order. Its competing phases and elements may have used any of our builds. Put on one zero, their energies agreed within 0.13 meV per atom in nine of ten, but about one magnetic run in fifty ended in another state."}, "notes": ["The moments are spins alone, and a site's is that within a sphere whose radius is about 0.4 of its atom's shortest bond.", "A label such as Te2 counts that element's sites, in the structure's order.", "The values with spin–orbit coupling rest on a further run, with no atom moved and the spins started along c. All the others leave it out.", "r²SCAN can make the volume of a compound of divalent Eu 5% too small.", "r²SCAN puts europium's filled 4f states too high, so the real gap may be much wider than r²SCAN's."], "caution": "Some of these results are doubtful; see the notes after them.", "structure": {"cell": {"a": 4.68, "c": 11.474}, "sites": [["Sr", "2d", "1/3", "2/3", 0.3315], ["Eu", "1a", 0, 0, 0], ["Te", "1b", 0, 0, 0.5], ["Te", "2d", "1/3", "2/3", 0.8376]], "relaxed_in": "r²SCAN+rVV10", "starting_structure": "a calculated one from the Open Quantum Materials Database"}, "values": {"magnetic_order": "ferromagnetic", "kind_of_order_is_decided_in_this_method": false, "net_moment_μB_per_formula_unit": 7.0, "magnetisation_T": 0.37, "site_moments_μB": {"Eu": 6.91, "Te2": -0.03}, "with_spin_orbit": {"sizes_of_spin_moments_μB": {"Eu": 6.88}, "net_spin_moment_μB_per_formula_unit": 6.98}, "without_it_on_the_same_k_points": {"sizes_of_spin_moments_μB": {"Eu": 6.91}, "net_spin_moment_μB_per_formula_unit": 7.0}, "list_of_orders": [{"order": "parallel spins", "energy_meV_per_magnetic_atom": 0}, {"order": "spins opposed in none of the Eu–Eu pairs at 4.68 Å and all at 11.47 Å", "energy_meV_per_magnetic_atom": 0.1}, {"order": "spins opposed in 2/3 of the Eu–Eu pairs at 4.68 Å and none at 11.47 Å", "energy_meV_per_magnetic_atom": 6.4}, {"order": "spins opposed in 2/3 of the Eu–Eu pairs at 4.68 Å and all at 11.47 Å", "energy_meV_per_magnetic_atom": 6.4}]}, "ground_state": {"method": "r²SCAN+rVV10", "program": "dft", "energy_above_hull_meV_per_atom": 5}, "notes_on_the_results": {"notes": ["By their coarse meshes of k-points, the list's energies can be several meV off.", "The magnetic order is undecided, since the lowest states are too close to rank with confidence. One of them has opposed spins and no net moment, and the values are for another.", "This is the lowest state found from four collinear starts. The list's distances and energies, per Eu, are from rougher runs with fewer k-points, on the structure relaxed from parallel spins. With the full k-points, and relaxed only where that promised a gain, the best other state lies 0.1 meV per Eu higher."]}}